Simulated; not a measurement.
{"series": "HfO2 with 1 X on cation sites and 1 anion vacancy, in a cell of 32 formula units, as a (111) film at -2% strain", "what_changes": "the element X", "about": "These values are gathered from the members' own records, and the series may have further members that aren't given here. A pair of members is compared in the methods that have both. The methods disagree on it if two put it in opposite orders, each by more than any stated margin, and it's otherwise too close to tell if one is within that margin. Signs are counted likewise. A percentage is null where the mean size is within the margin. Agreement between methods doesn't show that they're right.", "quantities": [{"quantity": "the monoclinic (P2₁/c) phase's energy over that of the polar phase in the film's named orientation, in meV per formula unit"}, {"quantity": "the tetragonal (P4₂/nmc) phase's energy over that of the polar phase in the film's named orientation, in meV per formula unit"}, {"quantity": "the best-oriented polar phase's energy over that of the polar phase in the film's named orientation, in meV per formula unit"}, {"quantity": "the polar phase's gap, in eV", "methods_and_checks": ["DFT, from structures that the learned potential PET-MAD proposed. Each semilocal functional has its own relaxations, and any other method is a single point on those of r²SCAN+rVV10. A film is a bulk cell, strained from its own composition's stress-free polar phase. The gap counts a defect's level. The nearest checks against measurements follow. The HSE06 gap, against a film of Hf0.5Zr0.5O2: 6% too high on 1 value (mark 10%). This met our marks."], "agreement": {"margin": 0.03, "all methods": {"on_each_pair's_order": {"agree": 7, "disagree": 0, "too_close_to_tell": 3}}}}, {"quantity": "the barrier to uniform reversal by the tetragonal structure, in meV per formula unit"}, {"quantity": "the barrier to uniform reversal across the cation planes, in meV per formula unit"}, {"quantity": "the barrier on the lowest free path found, in meV per formula unit"}, {"quantity": "the polarisation that reverses by the tetragonal structure, in μC/cm²", "methods_and_checks": ["DFT, from structures that the learned potential PET-MAD proposed. Each semilocal functional has its own relaxations, and any other method is a single point on those of r²SCAN+rVV10. A film is a bulk cell, strained from its own composition's stress-free polar phase. The nearest checks against measurements follow, for r²SCAN+rVV10. The polarisation by the tetragonal route, against spontaneous ones inferred from Y-doped HfO2 films: 12% off on 3 values (mark 20%). This met our marks. That polarisation, against √3 times the remanent one of (111) HfO2 films with Ce, Y or Zr: 2.1 times as large on 5 values (mark 20%); the changes are 46% off; 2 of 2 go the right way. This missed our marks. A remanent value counts only the part of a film that is polar and switches."], "agreement": {"margin": 0.3, "all methods": {"on_each_pair's_order": {"agree": 3, "disagree": 2, "too_close_to_tell": 5}}}}, {"quantity": "the polarisation that reverses across the cation planes, in μC/cm²", "methods_and_checks": ["DFT, from structures that the learned potential PET-MAD proposed. Each semilocal functional has its own relaxations, and any other method is a single point on those of r²SCAN+rVV10. A film is a bulk cell, strained from its own composition's stress-free polar phase. The nearest checks against measurements follow, for r²SCAN+rVV10. The polarisation by the tetragonal route, against spontaneous ones inferred from Y-doped HfO2 films: 12% off on 3 values (mark 20%). This met our marks. That polarisation, against √3 times the remanent one of (111) HfO2 films with Ce, Y or Zr: 2.1 times as large on 5 values (mark 20%); the changes are 46% off; 2 of 2 go the right way. This missed our marks. A remanent value counts only the part of a film that is polar and switches."], "agreement": {"margin": 0.3, "all methods": {"on_each_pair's_order": {"agree": 9, "disagree": 0}}}}]}